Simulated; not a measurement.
{"formula": "NaIn(TeO3)2", "space_group": "Pbca", "property": "electric field gradients and quadrupole couplings", "method": {"name": "r²SCAN", "program": "dft", "known_error": "In our tests on 74 crystals, 83 quadrupole couplings of various elements lay typically 10% from the measured ones, and within 25% four times in five, though small ones can be far off."}, "notes": ["The gradients are for atoms at rest. Vzz is the tensor's principal value of largest size. A coupling is the size of eQVzz/h, for the isotope's tabulated quadrupole moment Q (Stone, IAEA, INDC(NDS)-0833, 2021). A site's number counts its element's sites in the structure's order.", "Spin–orbit coupling is left out, which can move the gradients at and beside In and Te. In our tests it moved some heavy elements' by next to nothing, and Bi's in Bi₂Se₃ by over half.", "The remaining notes are on the crystal's structure and ground state.", "The gap in r²SCAN is typically 20 to 30% too narrow, by our tests."], "values": {"sites": {"Na": {"Vzz_1e21_V_per_m2": -0.92, "asymmetry": 0.72, "isotope": "23Na", "quadrupole_coupling_size_MHz": 2.31, "highest_NQR_line_MHz": 1.25}, "In": {"Vzz_1e21_V_per_m2": 3.23, "asymmetry": 0.66, "Vzz_axis": "towards a neighbouring O", "isotope": "115In", "quadrupole_coupling_size_MHz": 60.4, "highest_NQR_line_MHz": 9.69}, "Te1": {"Vzz_1e21_V_per_m2": -47.1, "asymmetry": 0.14}, "Te2": {"Vzz_1e21_V_per_m2": -45.0, "asymmetry": 0.16}, "O1": {"Vzz_1e21_V_per_m2": 10.6, "asymmetry": 0.59, "isotope": "17O", "quadrupole_coupling_size_MHz": 6.54, "highest_NQR_line_MHz": 1.85}, "O2": {"Vzz_1e21_V_per_m2": 10.9, "asymmetry": 0.24, "isotope": "17O", "quadrupole_coupling_size_MHz": 6.76, "highest_NQR_line_MHz": 2.0}, "O3": {"Vzz_1e21_V_per_m2": 9.06, "asymmetry": 0.72, "isotope": "17O", "quadrupole_coupling_size_MHz": 5.61, "highest_NQR_line_MHz": 1.55}, "O4": {"Vzz_1e21_V_per_m2": 9.22, "asymmetry": 0.53, "isotope": "17O", "quadrupole_coupling_size_MHz": 5.71, "highest_NQR_line_MHz": 1.63}, "O5": {"Vzz_1e21_V_per_m2": 10.6, "asymmetry": 0.5, "isotope": "17O", "quadrupole_coupling_size_MHz": 6.59, "highest_NQR_line_MHz": 1.89}, "O6": {"Vzz_1e21_V_per_m2": 10.9, "asymmetry": 0.4, "isotope": "17O", "quadrupole_coupling_size_MHz": 6.75, "highest_NQR_line_MHz": 1.97}}}, "structure": {"cell": {"a": 8.314, "b": 13.644, "c": 10.667}, "sites": [["Na", "8c", 0.1072, 0.1423, 0.2675], ["In", "8c", 0.2055, 0.0136, 0.0031], ["Te", "8c", 0.0305, 0.0813, 0.7183], ["Te", "8c", 0.1529, 0.745, 0.0176], ["O", "8c", 0.001, 0.5134, 0.6269], ["O", "8c", 0.0989, 0.7329, 0.6837], ["O", "8c", 0.1047, 0.5325, 0.1338], ["O", "8c", 0.1594, 0.1683, 0.0463], ["O", "8c", 0.1839, 0.5555, 0.8304], ["O", "8c", 0.236, 0.1385, 0.4757]], "relaxed_in": "r²SCAN", "starting_structure": "a measured one from the Crystallography Open Database"}, "ground_state": {"method": "r²SCAN", "program": "dft", "energy_above_hull_meV_per_atom": 0, "magnetic_order": "none"}, "notes_on_the_results": {"notes": ["By Löwdin's projections, In's p orbital along the axis of Vzz holds 0.40 electrons, and the two across it 0.41 each on average. These counts move charge from anions to cations, so they compare only between sites with like neighbours, and to about 0.03 electron. In our tests an imbalance of under 0.2 electron followed the gradient poorly."]}, "run_times": {"this_property": ["r²SCAN single point with electric field gradients (80 atoms, 36 k-points): 48 s on 16 vCPUs (Intel Xeon).", "r²SCAN single point (80 atoms, 36 k-points): 2.0 min on 16 vCPUs (Intel Xeon).", "Together these used 46 vCPU-minutes."]}}